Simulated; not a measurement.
{"property": "core-level binding energies and their shifts (XPS)", "surface": "bare Ru(0001)", "species": "SiH3Cl (chlorosilane), after a reaction on the surface. It is split into ClSi (bonded to the surface's Ru) and 3 × H (bonded to the surface's Ru). Within the adsorbate 3 Si–H bonds opened.", "structure_from": "r²SCAN+rVV10 in our DFT code relaxed it, after a search with a learned potential. That search was for the whole adsorbate and met this product on the way, so other products may lie lower, and the barrier to it wasn't calculated. In that functional it lies at -3.97 eV from the clean slab and the free adsorbate.", "series": ["Core levels of the products of the adsorption of the chlorosilanes on bare Ru(0001), changing the number of Cl", "Core levels of the products of the adsorption of SiH3Cl on the close-packed faces of bare metals, changing the metal", "Core levels of the products of the adsorption of SiH3Cl on the metals, nitrides and oxides that meet in selective deposition, changing the surface", "Core levels of the products of the adsorption of SiH3Cl on Ru(0001), changing how the surface is ended"], "slab": "The slab was cut from the bulk crystal, with 4 atomic layers. The lowest 2 are held at the bulk's places. Here its cell has 64 Ru, Si, 3 H and Cl in all, on 1.01 nm², which makes 0.99 of the added species per nm².", "definition": "A binding energy is the energy that takes one electron out of that atom's core shell, with the other electrons relaxed and the nuclei held, as in the main line of an X-ray photoelectron spectrum (XPS). It counts from the Fermi level. For a shift from a gas, the clean face's work function is added. A shift is this line less the other, so that a positive one is a higher binding energy. Its initial-state part is the change in the depth of the shell's Kohn–Sham level without a hole, and its final-state part is the rest, which is negative where the hole is better screened. Satellites, multiplets and vibrations are left out.", "method": "Plane-wave PAW DFT in VASP 6.6.1, in r²SCAN, RPBE and PBEsol, all on that one structure, with a cutoff of 450 eV, real-space projectors, Gaussian smearing of 0.15 eV, a shifted 3×3 mesh, and the Coulomb kernel cut off across the vacuum. The PAW files are Ru, Si_GW, H and Cl_GW. Each energy is the difference of two self-consistent total energies, with and without the hole (ΔSCF). The hole is spherical and has no spin, and the rest of the core is frozen. The runs have no spin. The electron goes to the Fermi level. Our own classical correction, for a charge and its mirror image with the calculated dipole, takes out the repulsion of the hole's periodic images. Charges are Bader's, from critic2, and count the hole's own. They're only a rough guide to a shift, since a hole makes its atom's basin swell, and the border between two atoms of one element moves easily. So a species' gain of Bader electrons overstates what the hole draws from the slab, most of all where its atom is bonded to the surface. A bond here is a distance within about 0.4 Å of the sum of two covalent radii. For H that is 0.3 Å, so a line's fragment may be named without an H that bridges to the surface.", "scale": "The calculation gives only differences, so each functional is made to match one measured line of each element, which no shift depends on: Si 2p3/2 at 107.1 eV in SiH4 gas (our estimate from the 107.3 eV that Ozaki et al., 2016 give for Si 2p, which we take for the doublet's centre); Cl 2p3/2 at 207.39 eV in HCl gas (as given by Beach, 1985); Ru 3d5/2 at 280 eV from the Fermi level in ruthenium (as given by the X-Ray Data Booklet).", "known_errors": "Our lab check was on faces of metals, clean and with atoms or small molecules. r²SCAN missed 19 measured shifts of the substrate's own top atoms by 0.07 eV on average, or 20% of their mean size (RPBE by 0.06 eV and PBEsol by 0.06 eV), and by 0.1 at most, and had the right sign in 15 of the 15 of 0.2 eV or more. It missed 34 binding energies by 0.20 eV on average, or 0.05% (RPBE by 0.26 eV and PBEsol by 0.27 eV), and by 0.7 at most. In a change of those from one species or surface to another it missed by 0.29 eV, or 23% of the changes' mean size. That met our own marks. It had no case like this one, with such a species on this sort of substrate, so these values' errors may be larger. On the molecules by which we chose the PAW files, r²SCAN's shifts differed on average from those of all-electron PySCF, whose whole core relaxes, by 0.18 eV for Si (7%; 6 molecules; 0.11 eV in the final-state part alone), 0.09 eV for Cl (3%; 7 molecules; 0.03 eV in the final-state part alone) and 0.34 eV for Ru (5%; 3 molecules; 0.07 eV in the final-state part alone). In tests on Al, Cu or Ru, a line moved by 0.02 eV on average and 0.07 at most with the holes twice as far apart, at the same coverage (6 holes, in PBEsol); by 0.01 eV on average and 0.02 at most with a finer k-mesh (6 holes, in PBEsol); by 0.04 eV on average and 0.14 at most with a cutoff of 600 eV and exact projectors (6 holes, in r²SCAN). At the top of a tall species the holes' distance moved one by 0.11 eV. No thicker slab of a metal was tested. No shift of a surface species from a free molecule was checked against measurements, and such a one also has the error of the face's vacuum level. The lines are for this coverage, and include the field of the species in the other cells. In three PBEsol tests outside metals, a quarter of the coverage moved a line by 0.14 to 0.37 eV, or 14 to 27% of the species' change to the vacuum level. A line also depends on its structure: bonds 0.02 Å shorter moved one molecule's Hf 4f by 0.22 eV.", "substrate": {"about": "Its own lines are of a hole in a supercell of 96 atoms of the bulk crystal, at the slab's calculated lattice. The scales' crystals have lattices of their own, so even a pure metal's line can differ a little from the one that sets its scale.", "binding_energy_eV": {"Ru 3d5/2": {"r²SCAN": 279.99, "RPBE": 280.0, "PBEsol": 279.99}}, "clean_face's_work_function_eV": {"r²SCAN": 5.05, "RPBE": 4.87, "PBEsol": 5.17}, "work_function_with_the_species_in_r²SCAN_eV": 5.08}, "lines": [{"line": "Si 2p3/2", "atom": "Si1", "which_is": "Si in ClSi, bonded to Cl, and to 3 Ru of the surface", "atoms_like_it_with_itself": 1, "bond_lengths_ang": {"Cl": [2.04], "surface Ru": [2.33, 2.34, 2.34]}, "height_over_the_clean_face's_outermost_heavy_atom_ang": 1.7, "binding_energy_eV": {"r²SCAN": 99.77, "RPBE": 99.79, "PBEsol": 99.87}, "shifts": [{"from": "free SiH3Cl's Si bonded to 3 H and Cl", "eV": {"r²SCAN": -3.24, "RPBE": -3.32, "PBEsol": -2.95}, "initial-state_part_in_r²SCAN_eV": 0.59, "final-state_part_in_r²SCAN_eV": -3.83}], "in_r²SCAN": {"bader_charge_without_and_with_the_hole_e": [1.44, 0.51], "species'_gain_of_bader_electrons_with_the_hole": 1.71, "correction_for_the_hole's_images_already_included_eV": 0.0}}, {"line": "Cl 2p3/2", "atom": "Cl2", "which_is": "Cl in ClSi, bonded to Si", "atoms_like_it_with_itself": 1, "bond_lengths_ang": {"Si": [2.04]}, "height_over_the_clean_face's_outermost_heavy_atom_ang": 3.8, "binding_energy_eV": {"r²SCAN": 199.14, "RPBE": 199.16, "PBEsol": 199.12}, "shifts": [{"from": "free SiH3Cl's Cl bonded to Si", "eV": {"r²SCAN": -2.07, "RPBE": -2.19, "PBEsol": -1.99}, "initial-state_part_in_r²SCAN_eV": 0.58, "final-state_part_in_r²SCAN_eV": -2.65}], "in_r²SCAN": {"bader_charge_without_and_with_the_hole_e": [-0.74, -0.07], "species'_gain_of_bader_electrons_with_the_hole": 0.81, "correction_for_the_hole's_images_already_included_eV": -0.11}}, {"line": "Ru 3d5/2", "atom": "Ru3", "which_is": "surface Ru bonded to H and 9 Ru, and to Si of the species", "atoms_like_it_with_itself": 3, "bond_lengths_ang": {"H": [1.79], "Ru": "2.62 to 2.83", "species Si": [2.34]}, "height_over_the_clean_face's_outermost_heavy_atom_ang": 0.1, "binding_energy_eV": {"r²SCAN": 279.62, "RPBE": 279.63, "PBEsol": 279.61}, "shifts": [{"from": "the substrate's own line", "eV": {"r²SCAN": -0.37, "RPBE": -0.36, "PBEsol": -0.38}, "initial-state_part_in_r²SCAN_eV": -0.39, "final-state_part_in_r²SCAN_eV": 0.02}], "in_r²SCAN": {"bader_charge_without_and_with_the_hole_e": [-0.18, -0.46], "range_of_the_like_atoms'_initial-state_shifts_from_this_one_eV": [0.0, 0.06], "correction_for_the_hole's_images_already_included_eV": 0.0}}, {"line": "Ru 3d5/2", "atom": "Ru4", "which_is": "surface Ru bonded to H and 9 Ru", "atoms_like_it_with_itself": 4, "bond_lengths_ang": {"H": [1.95], "Ru": "2.57 to 2.72"}, "height_over_the_clean_face's_outermost_heavy_atom_ang": 0.0, "binding_energy_eV": {"r²SCAN": 279.69, "RPBE": 279.7, "PBEsol": 279.7}, "shifts": [{"from": "the substrate's own line", "eV": {"r²SCAN": -0.3, "RPBE": -0.3, "PBEsol": -0.29}, "initial-state_part_in_r²SCAN_eV": -0.24, "final-state_part_in_r²SCAN_eV": -0.06}], "in_r²SCAN": {"bader_charge_without_and_with_the_hole_e": [0.02, -0.26], "correction_for_the_hole's_images_already_included_eV": 0.0}}], "agreement_of_the_functionals": {"shifts_whose_sign_they_agree_on": 4, "shifts_whose_sign_they_disagree_on": 0, "their_mean_span": "0.15 eV, or 10% of the shifts' mean size"}, "clean_face's_top_atoms'_binding_energies_in_r²SCAN_eV": ["Ru bonded to 9 Ru, 0.0 Å deep: 279.65", "Ru bonded to 12 Ru, 2.0 Å deep: 280.16"], "structure": {"about": "In Å, with z along the outward normal. The atoms with lines are numbered, and the rest of the species and the slab's nearest atoms follow.", "cell_ang": [[10.788, 0.0, 0.0], [-5.394, 9.343, 0.0], [0.0, 0.0, 21.0]], "atoms": ["Si1 0.00 0.00 0.00", "Cl2 0.00 -0.02 2.04", "Ru3 1.40 -0.84 -1.67", "Ru4 2.70 -3.16 -1.75", "H 2.67 -1.57 -0.62", "H 0.00 1.96 -0.05", "Ru 0.00 1.62 -1.67", "Ru -1.40 -0.85 -1.66", "Ru 2.71 -4.71 -3.80", "Ru 1.35 -2.37 -3.81", "Ru 4.05 -2.37 -3.81", "Ru 2.70 -0.03 -3.80", "Ru 4.03 -5.46 -1.76", "Ru 4.07 -0.81 -1.74", "Ru 1.35 -5.48 -1.76", "Ru 5.39 -3.15 -1.76", "Ru 0.00 -0.05 -3.83", "Ru 0.00 -3.18 -1.76", "Ru 2.73 1.55 -1.75", "H -2.68 -1.57 -0.62", "Ru 2.67 -7.80 -1.75"]}, "run_times": ["the ground state of a slab in VASP, in PBEsol and then RPBE and then r²SCAN (69 atoms): 1,655 s on 16 vCPUs (Intel Xeon).", "a core hole of a slab in VASP, in PBEsol and then RPBE and then r²SCAN, 4 runs (69 atoms): 1,035 to 1,779 s each on 16 vCPUs (AMD EPYC, Intel Xeon)."]}